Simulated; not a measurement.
{"material": "amorphous Si₄₇N₂₅H₁₉C₉ at 2.020 g/cm³", "family": "covalent amorphous films", "design": {"base": "Si", "second": "N", "second_percent": 25, "third": "H", "third_percent": 19, "fourth": "C", "fourth_percent": 9, "packing": 79}, "nominal_atomic_percent": {"C": 9.0, "H": 19.0, "N": 25.0, "Si": 47.0}, "method": "One cell of this glass, which learned potentials quenched from the melt and DFT then relaxed. One cell's values scatter about the glass's. Springs hindered gas molecules from forming while it was hot, and where there is Si they also hinder any O from bonding to C or H. The density is an input. So fast a quench leaves far more dangling bonds than a real film has, and the composition may really crystallise or unmix. VASP then calculated the cells in r²SCAN+rVV10 at one k-point, without spin. A cell counts as relaxed if no force is over 0.15 eV/Å. A learned potential proposes how the ions follow a strain or a field, and directions in which it slides are pinned. That can leave one cell's modulus a fifth too high. The moduli are Voigt's averages, an upper bound. Neighbours are counted within 0.4 Å of the sum of their covalent radii but not across four-membered rings, and their means are over the atoms other than hydrogen. The mean bond length averages each kind of bond's median, and leaves out bonds to hydrogen. The formation energy is from the elements' crystals and molecules, whose runs had their own cutoff and k-meshes, with no correction. The electrons' responses are plain r²SCAN's. The spectrum is of independent electrons on a finer mesh, with the empty bands raised by HSE06's shift. The index is at 633 nm, from ε∞ in a finite field, with that spectrum's dispersion. A defect's absorption can pull a cell's index below √ε∞.", "check_against_measurements": {"summary": "Against measurements on deposited films, at their measured densities, this method's mean error, and its root-mean-square error in a change, were: Young's modulus 15% high and 31% (9 cases, and 4 with no value); index 31% high and 76% (10 cases, and 7 with no value); dielectric constant κ 4% low and 23% (13 cases, and 1 with no value). Over amorphous materials of all sorts, they were 1% high and 2% for 50 bond lengths, and 1% high and 13% for 53 coordination numbers. The index did no better than predicting no change. No formation energy or thermal conductivity was compared.", "properties": {"Young's modulus": {"bar": "missed, with an error in a change of 31%, against a bar of 22% and 143% for predicting no change", "least_change_taken_as_resolved": "37%"}, "dielectric constant κ": {"bar": "missed, with an error in a change of 23%, against a bar of 15% and 40% for predicting no change", "least_change_taken_as_resolved": "27%"}, "mean bond length": {"bar": "missed, with an error in a change of 2.7% among films, against a bar of 2% and 22% for predicting no change", "least_change_taken_as_resolved": "4%"}, "mean coordination number": {"bar": "missed, with an error in a change of 13% (15% among films), against a bar of 10% and 69% for predicting no change", "least_change_taken_as_resolved": "17%"}}, "failed": {"refractive index": "an error in a change of 76%, against a bar of 3.5% and 18% for predicting no change"}}, "atoms_in_the_cell": {"C": 10, "H": 22, "N": 28, "Si": 53}, "density_g_per_cm3": 2.02, "youngs_modulus_gpa": 105.5, "mean_coordination": 3.582, "mean_bond_length_angstrom": 1.966, "formation_energy_ev_per_atom": -0.332, "pressure_gpa": -3.492, "bulk_modulus_gpa": 55.053, "shear_modulus_gpa": 44.68, "failures": [], "structure_from_the_learned_potential": {"cubic_cell_side_angstrom": 11.848, "positions_angstrom": {"C": [[11.76, 1.777, 4.81], [1.748, 6.327, 1.586], [6.62, 0.066, 0.679], [2.225, 1.043, 8.9], [7.656, 11.599, 10.459], [2.626, 6.349, 2.793], [5.425, 7.189, 4.884], [6.735, 0.597, 11.285], [6.6, 0.762, 1.971], [2.146, 0.78, 0.234]], "H": [[7.236, 10.593, 10.34], [1.894, 0.566, 1.287], [11.49, 0.307, 7.361], [6.925, 10.866, 0.755], [7.664, 0.809, 2.258], [1.57, 1.362, 8.086], [4.036, 11.129, 10.695], [5.73, 6.473, 4.117], [5.369, 5.323, 6.827], [3.745, 6.25, 10.548], [11.451, 2.692, 7.435], [3.537, 5.744, 2.699], [7.536, 10.58, 6.053], [5.81, 8.172, 4.613], [2.433, 1.361, 6.029], [2.694, 3.696, 9.17], [11.614, 7.63, 6.318], [1.56, 0.796, 9.719], [4.334, 7.242, 4.898], [2.895, 7.346, 3.141], [6.44, 10.27, 3.496], [2.74, 0.135, 8.577]], "N": [[9.917, 11.525, 1.189], [2.052, 1.385, 3.495], [6.718, 3.208, 3.34], [8.839, 4.426, 1.86], [9.144, 1.886, 9.238], [8.647, 4.367, 7.819], [4.328, 2.389, 10.74], [1.095, 4.025, 2.939], [8.769, 4.206, 4.886], [7.004, 0.776, 7.658], [11.514, 2.557, 10.723], [4.281, 2.397, 1.819], [4.377, 2.376, 4.69], [9.328, 11.029, 8.342], [9.23, 2.09, 0.34], [4.215, 11.698, 3.204], [9.208, 0.77, 5.987], [6.623, 3.117, 6.276], [9.353, 1.954, 3.197], [4.419, 2.356, 7.696], [1.93, 3.358, 0.377], [6.68, 2.991, 9.312], [10.339, 11.275, 3.901], [11.376, 4.689, 0.613], [6.664, 3.278, 0.384], [11.715, 1.844, 1.703], [9.075, 4.241, 10.7], [6.537, 0.732, 4.802]], "Si": [[9.511, 11.278, 11.282], [6.04, 2.537, 1.854], [10.374, 4.816, 5.373], [1.79, 8.816, 10.801], [5.95, 11.656, 3.418], [3.395, 7.312, 9.56], [0.937, 8.266, 7.009], [10.262, 7.569, 0.417], [1.393, 0.593, 4.916], [3.44, 2.417, 9.191], [6.026, 6.646, 6.579], [7.544, 0.205, 6.088], [8.457, 3.497, 3.318], [6.105, 2.417, 4.772], [10.688, 10.085, 5.182], [10.065, 1.029, 4.502], [11.121, 6.306, 3.805], [10.215, 11.497, 6.954], [10.67, 10.525, 2.383], [8.396, 3.448, 9.255], [2.891, 10.927, 11.627], [3.529, 2.645, 6.194], [1.991, 4.5, 6.179], [1.143, 4.633, 1.268], [1.148, 9.917, 5.06], [10.912, 4.276, 10.847], [11.817, 3.178, 6.076], [9.875, 5.649, 7.505], [1.867, 6.25, 7.915], [0.872, 7.841, 1.051], [1.225, 9.703, 2.621], [0.666, 2.375, 3.163], [3.712, 1.531, 3.267], [11.594, 6.043, 9.138], [8.232, 0.435, 8.859], [5.554, 7.992, 8.46], [0.749, 2.076, 0.172], [7.797, 4.356, 6.312], [3.391, 10.487, 2.132], [9.689, 9.688, 9.516], [3.317, 2.291, 0.34], [7.82, 8.228, 8.771], [9.715, 8.442, 2.446], [8.389, 7.287, 6.683], [10.228, 5.548, 1.659], [9.619, 8.031, 4.697], [10.032, 1.393, 1.655], [1.482, 5.391, 3.982], [8.402, 3.589, 0.374], [6.078, 2.334, 10.844], [10.061, 1.585, 10.666], [6.154, 2.291, 7.769], [11.792, 8.524, 9.228]]}}, "structure_relaxed_by_dft": {"cubic_cell_side_angstrom": 11.848, "positions_angstrom": {"C": [[11.76, 1.774, 4.818], [1.752, 6.358, 1.599], [6.712, 0.067, 0.713], [2.168, 0.998, 8.925], [7.668, 11.589, 10.467], [2.614, 6.389, 2.843], [5.379, 7.116, 4.883], [6.751, 0.584, 11.309], [6.614, 0.77, 1.995], [2.084, 0.801, 0.234]], "H": [[7.249, 10.579, 10.321], [1.836, 0.579, 1.286], [11.51, 0.371, 7.345], [7.105, 10.894, 0.804], [7.664, 0.863, 2.319], [1.543, 1.329, 8.087], [3.931, 11.115, 10.718], [5.818, 6.461, 4.123], [6.641, 5.404, 6.369], [3.761, 6.175, 10.534], [11.436, 2.651, 7.455], [3.548, 5.816, 2.724], [7.575, 10.533, 6.067], [5.369, 8.139, 4.489], [2.4, 1.271, 6.054], [2.684, 3.675, 9.153], [11.563, 7.645, 6.275], [1.487, 0.757, 9.736], [4.341, 6.813, 5.054], [2.876, 7.394, 3.187], [6.501, 10.231, 3.464], [2.691, 0.085, 8.618]], "N": [[9.957, 11.593, 1.163], [2.029, 1.355, 3.475], [6.679, 3.185, 3.366], [8.796, 4.437, 1.884], [9.111, 1.926, 9.247], [8.558, 4.415, 7.813], [4.298, 2.356, 10.744], [1.1, 4.037, 2.946], [8.704, 4.219, 4.923], [7.007, 0.729, 7.671], [11.484, 2.626, 10.725], [4.254, 2.367, 1.82], [4.342, 2.284, 4.7], [9.37, 11.063, 8.345], [9.222, 2.143, 0.34], [4.231, 11.644, 3.19], [9.198, 0.787, 5.998], [6.556, 3.004, 6.295], [9.345, 1.997, 3.212], [4.373, 2.267, 7.71], [1.92, 3.4, 0.371], [6.636, 2.965, 9.311], [10.306, 11.312, 3.897], [11.356, 4.737, 0.626], [6.627, 3.272, 0.391], [11.696, 1.914, 1.707], [9.032, 4.27, 10.698], [6.539, 0.673, 4.808]], "Si": [[9.533, 11.343, 11.291], [6.007, 2.518, 1.864], [10.344, 4.795, 5.4], [1.77, 8.815, 10.821], [5.955, 11.608, 3.411], [3.358, 7.234, 9.558], [0.903, 8.266, 6.974], [10.162, 7.577, 0.486], [1.372, 0.551, 4.882], [3.391, 2.371, 9.213], [6.35, 7.051, 6.477], [7.549, 0.168, 6.095], [8.411, 3.51, 3.339], [6.066, 2.338, 4.773], [10.76, 10.147, 5.16], [10.052, 1.055, 4.503], [11.115, 6.253, 3.821], [10.246, 11.539, 6.945], [10.675, 10.56, 2.374], [8.339, 3.479, 9.26], [2.851, 10.932, 11.742], [3.502, 2.568, 6.194], [1.986, 4.434, 6.181], [1.146, 4.674, 1.274], [1.203, 9.904, 5.003], [10.881, 4.33, 10.86], [11.802, 3.155, 6.1], [9.804, 5.691, 7.475], [1.835, 6.213, 7.88], [0.88, 7.871, 1.071], [1.223, 9.776, 2.54], [0.664, 2.396, 3.169], [3.694, 1.445, 3.239], [11.554, 6.035, 9.094], [8.236, 0.441, 8.875], [5.616, 7.819, 8.515], [0.731, 2.126, 0.169], [7.713, 4.224, 6.325], [3.545, 10.248, 2.136], [9.745, 9.751, 9.545], [3.28, 2.289, 0.35], [7.844, 8.437, 8.722], [9.464, 8.62, 2.363], [8.587, 7.565, 6.662], [10.192, 5.567, 1.687], [9.78, 8.094, 4.634], [10.029, 1.454, 1.657], [1.492, 5.392, 4.001], [8.359, 3.619, 0.382], [6.045, 2.311, 10.856], [10.043, 1.651, 10.672], [6.106, 2.208, 7.797], [11.792, 8.489, 9.23]]}}, "run_times": ["melt and quenches on learned NEPs in LAMMPS, and an anneal on PET-MAD-S 1.6, 6 runs (113 to 115 atoms): 3,259 to 4,030 s each on 4 vCPUs (Intel Xeon).", "r²SCAN+rVV10 relaxation in VASP, 6 runs (113 to 115 atoms): 453 to 2,082 s each on 16 vCPUs (AMD EPYC, Intel Xeon).", "r²SCAN response to a field in VASP, 3 runs (113 to 114 atoms): 1,072 to 2,033 s each on 16 vCPUs (AMD EPYC, Intel Xeon).", "r²SCAN+rVV10 force constants in VASP, 3 runs (113 to 114 atoms): 604 to 1,237 s each on 16 vCPUs (AMD EPYC, Intel Xeon).", "r²SCAN+rVV10 elastic constants in VASP, 6 runs (113 to 115 atoms): 1,033 to 1,972 s each on 16 vCPUs (AMD EPYC, Intel Xeon).", "HSE06 levels in VASP, 4 runs (113 to 115 atoms): 99 to 522 s each on 16 vCPUs (AMD EPYC, Intel Xeon).", "r²SCAN optical spectrum in VASP, 4 runs (113 to 115 atoms): 698 to 906 s each on 16 vCPUs (AMD EPYC).", "r²SCAN response to a field in VASP (again, by damped steps, as the Born charges had missed their sum rule), 2 runs (113 to 114 atoms): 6,945 to 7,298 s each on 16 vCPUs (AMD EPYC).", "r²SCAN response to a field in VASP, with no result: 138 s on 16 vCPUs (AMD EPYC)."]}